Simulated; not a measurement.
{"formula": "Pd3Sn2Se2", "space_group": "R-3m", "property": "Mössbauer parameters", "of": {"nucleus": "119Sn"}, "method": {"name": "r²SCAN", "program": "dft", "known_error": "In our tests its isomer shifts missed 27 measured ones by 0.12 mm/s on average, and its splittings were typically a quarter off, and too large for tin(II)."}, "notes": ["The parameters are for atoms at rest. Velocities are for the γ ray of 23.87 keV. The splitting has the sign of eQVzz, for the excited level's tabulated quadrupole moment Q of −132 mb (Stone, IAEA, INDC(NDS)-0833, 2021). A site's number counts its element's sites in the structure's order.", "The isomer shift is against CaSnO₃ or SnO₂, from the density at the nucleus by a straight line that is fitted to the measured shifts of 27 sites. How well it ranks similar crystals hasn't been tested.", "Spin–orbit coupling is left out, which can move the gradients at and beside Sn. In our tests it moved some heavy elements' by next to nothing, and Bi's in Bi₂Se₃ by over half."], "values": {"sites": {"Sn1": {"isomer_shift_mm_per_s": 2.91, "quadrupole_splitting_mm_per_s": 1.86, "Vzz_1e21_V_per_m2": -22.5, "asymmetry": 0, "Vzz_axis": "along c"}, "Sn2": {"isomer_shift_mm_per_s": 2.91, "quadrupole_splitting_mm_per_s": -1.83, "Vzz_1e21_V_per_m2": 22.1, "asymmetry": 0, "Vzz_axis": "along c (towards a neighbouring Se)"}}, "mean_isomer_shift_mm_per_s": 2.91}, "structure": {"cell": {"a": 5.907, "c": 14.176}, "sites": [["Pd", "9d", 0.5, 0, 0.5], ["Sn", "3a", 0, 0, 0], ["Sn", "3b", 0, 0, 0.5], ["Se", "6c", 0, 0, 0.2919]], "relaxed_in": "r²SCAN", "starting_structure": "a calculated one from the Alexandria database"}, "ground_state": {"method": "r²SCAN", "program": "dft", "energy_above_hull_meV_per_atom": 112, "magnetic_order": "none"}, "notes_on_the_results": {"notes": ["By Löwdin's projections, Sn1's valence shell holds 1.73 s and 2.15 p electrons, of which the p orbital along the axis of Vzz holds 0.90 electrons, and the two across it 0.62 each on average; Sn2's valence shell holds 1.72 s and 2.16 p electrons, of which the p orbital along the axis of Vzz holds 0.53 electrons, and the two across it 0.82 each on average. These counts move charge from anions to cations, so they compare only between sites with like neighbours, and to about 0.03 electron. In our tests such counts followed large changes of a gradient, but not always those of about 10%. In a few test crystals an s electron was worth about +3.6 mm/s of shift, and a p electron −0.4."]}, "run_times": {"this_property": ["r²SCAN single point with electric field gradients (7 atoms, 14×14×14 k-mesh): 17 s on 16 vCPUs (Intel Xeon).", "r²SCAN single point with electric field gradients (7 atoms, 11×11×11 k-mesh): 22 s on 4 vCPUs (AMD EPYC).", "r²SCAN single point (7 atoms, 676 k-points): 11 s on 4 vCPUs (AMD EPYC).", "Together these used 6.7 vCPU-minutes."]}}